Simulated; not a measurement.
{"property": "binding energies and charge levels of a defect pair", "host": "litharge-type SnO", "formula": "SnO", "space_group": "P4/nmm", "defect": "K on a site of Sn next to K on a site of Sn", "symbol": "K_Sn–K_Sn", "method": "The defects' values and the gaps are calculated by DFT, and not measured. The main ones are the hybrid HSE06's, with r²SCAN's beside them where those were obtained. The program is the DFT code, a plane-wave PAW code, at 420 eV, with one mean-value k-point in each supercell. In every functional the cell is held at r²SCAN's lattice, and the host's sites and the distances between them are r²SCAN's. At each charge r²SCAN relaxed many starts in the small cell (sites, bonds made or broken, spins and random moves), and the best of those in the main cell. HSE06 then relaxed the best few at the charges that might be stable, with further starts where a carrier might settle on one atom. Charged cells have Kumagai and Oba's correction (Phys. Rev. B 89, 195205), by our own code, with the static permittivity. Band edges are the perfect crystal's in the same functional, a hybrid's from a coarse mesh plus r²SCAN's change to a fine one, and they aren't shifted to the measured gap. As a check of the size, r²SCAN's lowest structures were relaxed again in the large cell. There is no spin–orbit coupling, dispersion term or vibrational energy. Each run's spin is collinear and fixed. Open shells with no net spin were tried only on dangling bonds in a covalent crystal, or where some moments had turned over by themselves. Holes on separate anions were mostly tried only with parallel spins, so their net spin is undecided.", "known_error": "Against 60 measured levels of pairs, most of them in Si and none a deep one in an oxide, this method's HSE06 missed by 0.09 eV on average and by at most 0.42, so close levels or spins may be in the wrong order, and 14 of the 60 came out metastable or at or beyond a band's edge. Against 18 measured binding energies HSE06 missed by 0.21 eV on average and by at most 0.74, nearly always binding too strongly. Other functionals' values weren't checked against measurements. Levels in wide-gap oxides and nitrides are probably less sure, since they move with the share of exact exchange. The large cell moved about 95% of r²SCAN's levels and bindings by 0.09 eV or less, though it tends to move a layered host's further. Searching 61 defects again, with three times the random moves, found a lower state in HSE06 for 5 of them, by 0.2 to 0.5 eV, and at 7 of 183 stable charges.", "definitions": "The two parts are nearest neighbours of their kinds of site, and an interstitial lies beside its partner or on an atom beside it. A binding energy is the separate parts' energy less the pair's, so it's positive where they attract. At a fixed charge the parts share it in the cheapest way that their counted states allow, which may leave a hole (h⁺) or an electron (e⁻) to the crystal. At a given Fermi level each has its own stable charge, and electrons come and go at that level. A neutral defect is the lowest of its neutral state and its charged ones with their carriers given to the crystal, at the band's edge or self-trapped. Each charge has the lowest sites, shape and spin that were found for it, so a level may join states on unlike sites. Levels are thermodynamic. Stable charges, structures and unlabelled values are HSE06's. A level at or just beyond an edge is of a localised state, and may lie inside the real gap, above all where HSE06's is too narrow. Another functional's values are for the same charges, from its own valence band, and may lie outside its own gap. They're left out where no such state was obtained in it, or its lowest isn't counted. A state isn't counted if a carrier has over 30% of its weight spread on the far half of the atoms, so shallow, hydrogen-like levels are missing, and such a donor or acceptor shows as charged across the gap. Nor is one in which the host breaks down at an extreme charge, by joining its anions with more holes than the parts bring or by further atoms leaving their sites, though most that have a milder charge's shape do count, as do most pairs with v_O at +2. Such states weren't searched in full. A state's energy is its cell's less the perfect cell's, with its electrons exchanged at the valence band's top and no reservoir for its atoms. Its nearest atoms are in Å from its middle. An atom's moment is the spin in its share of the cell, which can be a neighbour's dangling bond's. A small v is a vacancy.", "notes_with_values_in_HSE06_unless_they_name_another_method": [], "band_gap_eV": {"HSE06": 0.61, "r2SCAN": 0.37}, "binding_energies": {"at_fixed_charge": [{"reaction": "K_Sn(-1) + K_Sn(-1) → K_Sn–K_Sn(-2)", "binding_eV": {"HSE06": -0.21, "r2SCAN": -0.23, "r2SCAN_in_the_large_cell": -0.14}}], "by_fermi_level_in_HSE06": [{"fermi_level": "the valence band's top", "reaction": "K_Sn(-1) + K_Sn(-1) → K_Sn–K_Sn(-2)", "binding_eV": {"HSE06": -0.21}}, {"fermi_level": "mid-gap", "reaction": "K_Sn(-1) + K_Sn(-1) → K_Sn–K_Sn(-2)", "binding_eV": {"HSE06": -0.21}}, {"fermi_level": "the conduction band's bottom", "reaction": "K_Sn(-1) + K_Sn(-1) → K_Sn–K_Sn(-2)", "binding_eV": {"HSE06": -0.21}}], "between_neutral_defects_in_HSE06": {"binding_eV": {"HSE06": -0.21}, "with_their_carriers_in_the_crystal": ["K_Sn–K_Sn(-2)", "K_Sn(-1)"]}, "further_apart_in_r2SCAN": {"charge": -2, "about": "Some pairings beyond nearest neighbours, on the nearest pair's kinds of site, each relaxed once at its spin, with no search. A negative energy means that it's bound more strongly.", "pairings": [{"sites_apart_Å": 4.94, "energy_above_the_nearest_pair_eV": {"r2SCAN": -0.04}}]}}, "stable_charges_in_HSE06": [-2], "charge_transition_levels": [], "parts_alone": {"K_Sn": {"stable_charges_in_HSE06": [-1], "charge_transition_levels": []}}, "states": [{"method": "HSE06", "charge": 0, "stable_for_fermi_levels_eV": null, "net_spin_μB": 0, "structure": "One K lies on a 4-fold site of Sn, with 5 O at 2.58 to 2.72 Å. One K lies on a 4-fold site of Sn, with 4 O at 2.59 to 2.62 Å. One O lies between the sites, with 2 Sn at 1.93 to 2.16 Å and 1 K at 2.69 Å. A 4-fold site of O is empty, 4.59 Å from the K, 4.04 Å from the K and 4.42 Å from the O.", "energy_eV": {"HSE06": 8978.339}, "of_which_Kumagai_Oba_correction_eV": 0}, {"method": "HSE06", "charge": -2, "stable_for_fermi_levels_eV": [0.0, 0.61], "net_spin_μB": 0, "structure": "One K lies 0.30 Å from a 4-fold site of Sn, with 4 O at 2.58 to 2.63 Å. One K lies 0.30 Å from a 4-fold site of Sn, with 4 O at 2.58 to 2.63 Å. Those two atoms are 3.51 Å apart.", "energy_eV": {"HSE06": 8977.998}, "of_which_Kumagai_Oba_correction_eV": 0.566, "nearest_atoms": ["K 1.01 -1.00 1.03", "K -1.01 1.00 -1.03", "O 0.96 -3.02 2.64", "O -0.96 3.02 -2.64", "O -3.07 0.99 -2.60", "O 3.07 -0.99 2.60", "O -0.97 -1.09 -2.62", "O 0.97 1.09 2.62", "O -1.12 -0.93 2.58", "O 1.12 0.93 -2.58"]}], "search": {"charges_tried": [-4, -3, -2, -1, 0, 1], "r2SCAN_relaxations_in_the_small_cell": 236, "r2SCAN_relaxations_in_the_main_cell": 11, "HSE06_relaxations": 4}, "host_crystal": {"lattice": "relaxed in r²SCAN", "primitive_cell_Å": ["3.8076 0.0000 0.0000", "0.0000 3.8076 0.0000", "0.0000 0.0000 4.9395"], "atoms_Å": ["Sn 0.9519 0.9519 1.1471", "Sn 2.8557 2.8557 3.7924", "O 2.8557 0.9519 0.0000", "O 0.9519 2.8557 0.0000"], "static_permittivity_in_r2SCAN_xx_yy_zz": [20.8, 20.8, 11.6], "supercells": {"small": {"atoms": 72, "nearest_image_Å": 11.3}, "main": {"atoms": 120, "nearest_image_Å": 13, "matrix": [[-1, -2, 2], [2, 1, 2], [-2, 3, 0]], "k_point": [0.23, -0.23, -0.25]}, "large": {"atoms": 240, "nearest_image_Å": 17}}}, "run_times": ["search of many r²SCAN relaxations, four at a time, in the small cell, 7 runs (72 atoms): 477 to 1,465 s each on 16 vCPUs (AMD EPYC, Intel Xeon).", "r²SCAN relaxation, in the main cell, 14 runs: 53 to 186 s each on 8 vCPUs (AMD EPYC, Intel Xeon).", "HSE06 band edges, in the primitive cell (4 atoms): 7 s on 32 vCPUs (AMD EPYC).", "r²SCAN band edges, in the primitive cell, 2 runs (4 atoms): 6 to 8 s each on 32 vCPUs (AMD EPYC).", "HSE06 relaxation, in the main cell, 5 runs: 6 to 7 s each on one H100.", "r²SCAN relaxation, in the large cell, 3 runs: 5 to 7 s each on one H100."]}